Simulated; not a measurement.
{"series": "on hydroxylated monoclinic ZrO₂(-111), with 2.3 terminal OH, 2.3 bridging OH and 2.3 H₂O per nm²: M(NMe₂)₄ binds at O–H and loses NMe₂ as HNMe₂", "what_changes": "the central atom M", "about": "These values are gathered from the members' own records, and the series may have further members that aren't given here. A pair of members is compared in the methods that have both. The methods disagree on it if two put it in opposite orders, each by more than any stated margin, and it's otherwise too close to tell if one is within that margin. Signs are counted likewise. A percentage is null where the mean size is within the margin. Agreement between methods doesn't show that they're right.", "quantities": [{"quantity": "the barrier from the lowest earlier minimum on the surface to the saddle, in eV", "methods_and_checks": ["Plane-wave PAW DFT on slabs in the DFT code, with no zero-point terms. A learned potential proposed the structures, r²SCAN+rVV10 converged them, and any other method is a single point on those. This sort of step missed our check against measurements. Against 4 measured apparent activation energies, of silanes with silica's OH and of water with Al–CH₃, with zero-point terms added, r²SCAN+rVV10 was off by 0.27 eV on average (31% of their mean size), and too low in 2. On the same structures the error was 0.26 eV (30%) in HSE06-D3(BJ), 0.28 eV (33%) in rev-vdW-DF2, 0.48 eV (56%) in RPBE. Of 5 differences over 0.3 eV between those cases, r²SCAN+rVV10 had the right sign in 3, and was off by 0.45 eV (55%) on average. One reference was measured in supercritical CO₂, and one is our slope through two measured rates. No barrier of a metal precursor, or on a nitride, was checked. As a rough test of energies, one molecule's ligand exchanges in r²SCAN+rVV10 released this share of a whole cycle's measured heat, which includes the film's condensation: 72% for Al₂O₃. RPBE has no dispersion term, so can put a state that dispersion binds, as it does a large adsorbed molecule, far too high. The methods' agreement is therefore also counted without it."], "members": [{"member": "Sn", "note": "Its own record lists a doubt. Its largest rise ends at a product far above its lowest.", "r²SCAN+rVV10": 0.07, "HSE06-D3(BJ)": 0.11, "rev-vdW-DF2": 0.06, "RPBE": 0.12, "ωB97M-V": 0.15}, {"member": "Ti", "note": "Its own record lists a doubt.", "r²SCAN+rVV10": 0.19, "HSE06-D3(BJ)": 0.23, "rev-vdW-DF2": 0.15, "RPBE": 0.16, "ωB97M-V": 0.24}, {"member": "Zr", "note": "Its own record lists a doubt.", "r²SCAN+rVV10": 0.01, "HSE06-D3(BJ)": 0.03, "rev-vdW-DF2": 0.01, "RPBE": 0.05, "ωB97M-V": 0.03}], "agreement": {"margin": 0.03, "all methods but RPBE": {"on_each_member's_sign": {"agree": 2, "disagree": 0, "too_close_to_tell": 1}, "on_each_pair's_order": {"agree": 3, "disagree": 0}}, "all methods": {"on_each_member's_sign": {"agree": 2, "disagree": 0, "too_close_to_tell": 1}, "on_each_pair's_order": {"agree": 3, "disagree": 0}}, "HSE06-D3(BJ) against r²SCAN+rVV10": {"on_each_member's_sign": {"agree": 2, "disagree": 0, "too_close_to_tell": 1}, "on_each_pair's_order": {"agree": 3, "disagree": 0}, "mean_difference": 0.0333, "mean_absolute_difference_as_percent_of_the_mean_size": 37.0, "mean_absolute_difference_in_changes_between_members_as_percent_of_their_mean_size": 11.1}, "rev-vdW-DF2 against r²SCAN+rVV10": {"on_each_member's_sign": {"agree": 2, "disagree": 0, "too_close_to_tell": 1}, "on_each_pair's_order": {"agree": 3, "disagree": 0}, "mean_difference": -0.0167, "mean_absolute_difference_as_percent_of_the_mean_size": 18.5, "mean_absolute_difference_in_changes_between_members_as_percent_of_their_mean_size": 22.2}, "ωB97M-V against r²SCAN+rVV10": {"on_each_member's_sign": {"agree": 2, "disagree": 0, "too_close_to_tell": 1}, "on_each_pair's_order": {"agree": 3, "disagree": 0}, "mean_difference": 0.05, "mean_absolute_difference_as_percent_of_the_mean_size": 55.6, "mean_absolute_difference_in_changes_between_members_as_percent_of_their_mean_size": 33.3}, "RPBE against r²SCAN+rVV10": {"on_each_member's_sign": {"agree": 2, "disagree": 0, "too_close_to_tell": 1}, "on_each_pair's_order": {"agree": 3, "disagree": 0}, "mean_difference": 0.02, "mean_absolute_difference_as_percent_of_the_mean_size": 44.4, "mean_absolute_difference_in_changes_between_members_as_percent_of_their_mean_size": 44.4}}}, {"quantity": "the largest rise on the whole way from the reactants to the products, any desorption included, in eV", "methods_and_checks": ["Plane-wave PAW DFT on slabs in the DFT code, with no zero-point terms. A learned potential proposed the structures, r²SCAN+rVV10 converged them, and any other method is a single point on those. This sort of step missed our check against measurements. Against 4 measured apparent activation energies, of silanes with silica's OH and of water with Al–CH₃, with zero-point terms added, r²SCAN+rVV10 was off by 0.27 eV on average (31% of their mean size), and too low in 2. On the same structures the error was 0.26 eV (30%) in HSE06-D3(BJ), 0.28 eV (33%) in rev-vdW-DF2, 0.48 eV (56%) in RPBE. Of 5 differences over 0.3 eV between those cases, r²SCAN+rVV10 had the right sign in 3, and was off by 0.45 eV (55%) on average. One reference was measured in supercritical CO₂, and one is our slope through two measured rates. No barrier of a metal precursor, or on a nitride, was checked. As a rough test of energies, one molecule's ligand exchanges in r²SCAN+rVV10 released this share of a whole cycle's measured heat, which includes the film's condensation: 72% for Al₂O₃. RPBE has no dispersion term, so can put a state that dispersion binds, as it does a large adsorbed molecule, far too high. The methods' agreement is therefore also counted without it."], "members": [{"member": "Sn", "note": "Its own record lists a doubt. Its largest rise ends at a product far above its lowest.", "r²SCAN+rVV10": 1.07, "HSE06-D3(BJ)": 0.91, "rev-vdW-DF2": 0.9, "RPBE": 0.98, "ωB97M-V": 1.05}, {"member": "Ti", "note": "Its own record lists a doubt.", "r²SCAN+rVV10": 0.19, "HSE06-D3(BJ)": 0.23, "rev-vdW-DF2": 0.15, "RPBE": 0.85, "ωB97M-V": 0.24}, {"member": "Zr", "note": "Its own record lists a doubt.", "r²SCAN+rVV10": 0.01, "HSE06-D3(BJ)": 0.03, "rev-vdW-DF2": 0.01, "RPBE": 1.33, "ωB97M-V": 0.03}], "agreement": {"margin": 0.03, "all methods but RPBE": {"on_each_member's_sign": {"agree": 2, "disagree": 0, "too_close_to_tell": 1}, "on_each_pair's_order": {"agree": 3, "disagree": 0}}, "all methods": {"on_each_member's_sign": {"agree": 2, "disagree": 0, "too_close_to_tell": 1}, "on_each_pair's_order": {"agree": 1, "disagree": 2}}, "HSE06-D3(BJ) against r²SCAN+rVV10": {"on_each_member's_sign": {"agree": 2, "disagree": 0, "too_close_to_tell": 1}, "on_each_pair's_order": {"agree": 3, "disagree": 0}, "mean_difference": -0.0333, "mean_absolute_difference_as_percent_of_the_mean_size": 17.3, "mean_absolute_difference_in_changes_between_members_as_percent_of_their_mean_size": 18.9}, "rev-vdW-DF2 against r²SCAN+rVV10": {"on_each_member's_sign": {"agree": 2, "disagree": 0, "too_close_to_tell": 1}, "on_each_pair's_order": {"agree": 3, "disagree": 0}, "mean_difference": -0.07, "mean_absolute_difference_as_percent_of_the_mean_size": 16.5, "mean_absolute_difference_in_changes_between_members_as_percent_of_their_mean_size": 16.0}, "ωB97M-V against r²SCAN+rVV10": {"on_each_member's_sign": {"agree": 2, "disagree": 0, "too_close_to_tell": 1}, "on_each_pair's_order": {"agree": 3, "disagree": 0}, "mean_difference": 0.0167, "mean_absolute_difference_as_percent_of_the_mean_size": 7.1, "mean_absolute_difference_in_changes_between_members_as_percent_of_their_mean_size": 6.6}, "RPBE against r²SCAN+rVV10": {"on_each_member's_sign": {"agree": 2, "disagree": 0, "too_close_to_tell": 1}, "on_each_pair's_order": {"agree": 1, "disagree": 2}, "mean_difference": 0.63, "mean_absolute_difference_as_percent_of_the_mean_size": 163.0, "mean_absolute_difference_in_changes_between_members_as_percent_of_their_mean_size": 133.0}}}, {"quantity": "the saddle's energy from the gas, in eV", "methods_and_checks": ["Plane-wave PAW DFT on slabs in the DFT code, with no zero-point terms. A learned potential proposed the structures, r²SCAN+rVV10 converged them, and any other method is a single point on those. This sort of step missed our check against measurements. Against 4 measured apparent activation energies, of silanes with silica's OH and of water with Al–CH₃, with zero-point terms added, r²SCAN+rVV10 was off by 0.27 eV on average (31% of their mean size), and too low in 2. On the same structures the error was 0.26 eV (30%) in HSE06-D3(BJ), 0.28 eV (33%) in rev-vdW-DF2, 0.48 eV (56%) in RPBE. Of 5 differences over 0.3 eV between those cases, r²SCAN+rVV10 had the right sign in 3, and was off by 0.45 eV (55%) on average. One reference was measured in supercritical CO₂, and one is our slope through two measured rates. No barrier of a metal precursor, or on a nitride, was checked. As a rough test of energies, one molecule's ligand exchanges in r²SCAN+rVV10 released this share of a whole cycle's measured heat, which includes the film's condensation: 72% for Al₂O₃. RPBE has no dispersion term, so can put a state that dispersion binds, as it does a large adsorbed molecule, far too high. The methods' agreement is therefore also counted without it."], "members": [{"member": "Sn", "note": "Its own record lists a doubt. Its largest rise ends at a product far above its lowest.", "r²SCAN+rVV10": -1.32, "HSE06-D3(BJ)": -1.34, "rev-vdW-DF2": -1.02, "RPBE": 0.98, "ωB97M-V": -1.08}, {"member": "Ti", "note": "Its own record lists a doubt.", "r²SCAN+rVV10": -0.82, "HSE06-D3(BJ)": -0.92, "rev-vdW-DF2": -0.67, "RPBE": 0.58, "ωB97M-V": -0.76}, {"member": "Zr", "note": "Its own record lists a doubt.", "r²SCAN+rVV10": -1.65, "HSE06-D3(BJ)": -1.65, "rev-vdW-DF2": -1.16, "RPBE": 1.33, "ωB97M-V": -1.67}], "agreement": {"margin": 0.03, "all methods but RPBE": {"on_each_member's_sign": {"agree": 3, "disagree": 0}, "on_each_pair's_order": {"agree": 3, "disagree": 0}}, "all methods": {"on_each_member's_sign": {"agree": 0, "disagree": 3}, "on_each_pair's_order": {"agree": 0, "disagree": 3}}, "HSE06-D3(BJ) against r²SCAN+rVV10": {"on_each_member's_sign": {"agree": 3, "disagree": 0}, "on_each_pair's_order": {"agree": 3, "disagree": 0}, "mean_difference": -0.04, "mean_absolute_difference_as_percent_of_the_mean_size": 3.2, "mean_absolute_difference_in_changes_between_members_as_percent_of_their_mean_size": 12.0}, "rev-vdW-DF2 against r²SCAN+rVV10": {"on_each_member's_sign": {"agree": 3, "disagree": 0}, "on_each_pair's_order": {"agree": 3, "disagree": 0}, "mean_difference": 0.313, "mean_absolute_difference_as_percent_of_the_mean_size": 24.8, "mean_absolute_difference_in_changes_between_members_as_percent_of_their_mean_size": 41.0}, "ωB97M-V against r²SCAN+rVV10": {"on_each_member's_sign": {"agree": 3, "disagree": 0}, "on_each_pair's_order": {"agree": 3, "disagree": 0}, "mean_difference": 0.0933, "mean_absolute_difference_as_percent_of_the_mean_size": 8.4, "mean_absolute_difference_in_changes_between_members_as_percent_of_their_mean_size": 31.3}, "RPBE against r²SCAN+rVV10": {"on_each_member's_sign": {"agree": 0, "disagree": 3}, "on_each_pair's_order": {"agree": 0, "disagree": 3}, "mean_difference": 2.23, "mean_absolute_difference_as_percent_of_the_mean_size": 176.3, "mean_absolute_difference_in_changes_between_members_as_percent_of_their_mean_size": 190.4}}}, {"quantity": "the adsorption energy, in eV", "methods_and_checks": ["Plane-wave PAW DFT on slabs in the DFT code, with no zero-point terms. A learned potential proposed the structures, r²SCAN+rVV10 converged them, and any other method is a single point on those. This sort of step missed our check against measurements. Against 4 measured apparent activation energies, of silanes with silica's OH and of water with Al–CH₃, with zero-point terms added, r²SCAN+rVV10 was off by 0.27 eV on average (31% of their mean size), and too low in 2. On the same structures the error was 0.26 eV (30%) in HSE06-D3(BJ), 0.28 eV (33%) in rev-vdW-DF2, 0.48 eV (56%) in RPBE. Of 5 differences over 0.3 eV between those cases, r²SCAN+rVV10 had the right sign in 3, and was off by 0.45 eV (55%) on average. One reference was measured in supercritical CO₂, and one is our slope through two measured rates. No barrier of a metal precursor, or on a nitride, was checked. As a rough test of energies, one molecule's ligand exchanges in r²SCAN+rVV10 released this share of a whole cycle's measured heat, which includes the film's condensation: 72% for Al₂O₃. RPBE has no dispersion term, so can put a state that dispersion binds, as it does a large adsorbed molecule, far too high. The methods' agreement is therefore also counted without it."], "members": [{"member": "Sn", "note": "Its own record lists a doubt. Its largest rise ends at a product far above its lowest.", "r²SCAN+rVV10": -1.39, "HSE06-D3(BJ)": -1.45, "rev-vdW-DF2": -1.08, "RPBE": 0.87, "ωB97M-V": -1.23}, {"member": "Ti", "note": "Its own record lists a doubt.", "r²SCAN+rVV10": -1.02, "HSE06-D3(BJ)": -1.15, "rev-vdW-DF2": -0.82, "RPBE": 0.66, "ωB97M-V": -1.0}, {"member": "Zr", "note": "Its own record lists a doubt. In its adsorbed state a bond of the surface's own has already changed.", "r²SCAN+rVV10": -1.66, "HSE06-D3(BJ)": -1.68, "rev-vdW-DF2": -1.18, "RPBE": 1.28, "ωB97M-V": -1.71}], "agreement": {"margin": 0.03, "all methods but RPBE": {"on_each_member's_sign": {"agree": 3, "disagree": 0}, "on_each_pair's_order": {"agree": 3, "disagree": 0}}, "all methods": {"on_each_member's_sign": {"agree": 0, "disagree": 3}, "on_each_pair's_order": {"agree": 0, "disagree": 3}}, "HSE06-D3(BJ) against r²SCAN+rVV10": {"on_each_member's_sign": {"agree": 3, "disagree": 0}, "on_each_pair's_order": {"agree": 3, "disagree": 0}, "mean_difference": -0.07, "mean_absolute_difference_as_percent_of_the_mean_size": 5.2, "mean_absolute_difference_in_changes_between_members_as_percent_of_their_mean_size": 17.2}, "rev-vdW-DF2 against r²SCAN+rVV10": {"on_each_member's_sign": {"agree": 3, "disagree": 0}, "on_each_pair's_order": {"agree": 3, "disagree": 0}, "mean_difference": 0.33, "mean_absolute_difference_as_percent_of_the_mean_size": 24.3, "mean_absolute_difference_in_changes_between_members_as_percent_of_their_mean_size": 43.7}, "ωB97M-V against r²SCAN+rVV10": {"on_each_member's_sign": {"agree": 3, "disagree": 0}, "on_each_pair's_order": {"agree": 3, "disagree": 0}, "mean_difference": 0.0433, "mean_absolute_difference_as_percent_of_the_mean_size": 5.7, "mean_absolute_difference_in_changes_between_members_as_percent_of_their_mean_size": 32.8}, "RPBE against r²SCAN+rVV10": {"on_each_member's_sign": {"agree": 0, "disagree": 3}, "on_each_pair's_order": {"agree": 0, "disagree": 3}, "mean_difference": 2.29, "mean_absolute_difference_as_percent_of_the_mean_size": 169.0, "mean_absolute_difference_in_changes_between_members_as_percent_of_their_mean_size": 196.9}}}, {"quantity": "the reaction energy, in eV", "methods_and_checks": ["Plane-wave PAW DFT on slabs in the DFT code, with no zero-point terms. A learned potential proposed the structures, r²SCAN+rVV10 converged them, and any other method is a single point on those. This sort of step missed our check against measurements. Against 4 measured apparent activation energies, of silanes with silica's OH and of water with Al–CH₃, with zero-point terms added, r²SCAN+rVV10 was off by 0.27 eV on average (31% of their mean size), and too low in 2. On the same structures the error was 0.26 eV (30%) in HSE06-D3(BJ), 0.28 eV (33%) in rev-vdW-DF2, 0.48 eV (56%) in RPBE. Of 5 differences over 0.3 eV between those cases, r²SCAN+rVV10 had the right sign in 3, and was off by 0.45 eV (55%) on average. One reference was measured in supercritical CO₂, and one is our slope through two measured rates. No barrier of a metal precursor, or on a nitride, was checked. As a rough test of energies, one molecule's ligand exchanges in r²SCAN+rVV10 released this share of a whole cycle's measured heat, which includes the film's condensation: 72% for Al₂O₃. RPBE has no dispersion term, so can put a state that dispersion binds, as it does a large adsorbed molecule, far too high. The methods' agreement is therefore also counted without it."], "members": [{"member": "Sn", "note": "Its own record lists a doubt. Its largest rise ends at a product far above its lowest.", "r²SCAN+rVV10": -2.44, "HSE06-D3(BJ)": -2.5, "rev-vdW-DF2": -1.97, "RPBE": 0.05, "ωB97M-V": -2.41}, {"member": "Ti", "note": "Its own record lists a doubt. In RPBE another of its products lies lower.", "r²SCAN+rVV10": -2.22, "HSE06-D3(BJ)": -2.38, "rev-vdW-DF2": -1.76, "RPBE": 0.36, "ωB97M-V": -2.36}, {"member": "Zr", "note": "Its own record lists a doubt.", "r²SCAN+rVV10": -2.94, "HSE06-D3(BJ)": -3.15, "rev-vdW-DF2": -2.47, "RPBE": -0.34, "ωB97M-V": -3.18}], "agreement": {"margin": 0.03, "all methods but RPBE": {"on_each_member's_sign": {"agree": 3, "disagree": 0}, "on_each_pair's_order": {"agree": 3, "disagree": 0}}, "all methods": {"on_each_member's_sign": {"agree": 1, "disagree": 2}, "on_each_pair's_order": {"agree": 3, "disagree": 0}}, "HSE06-D3(BJ) against r²SCAN+rVV10": {"on_each_member's_sign": {"agree": 3, "disagree": 0}, "on_each_pair's_order": {"agree": 3, "disagree": 0}, "mean_difference": -0.143, "mean_absolute_difference_as_percent_of_the_mean_size": 5.7, "mean_absolute_difference_in_changes_between_members_as_percent_of_their_mean_size": 20.8}, "rev-vdW-DF2 against r²SCAN+rVV10": {"on_each_member's_sign": {"agree": 3, "disagree": 0}, "on_each_pair's_order": {"agree": 3, "disagree": 0}, "mean_difference": 0.467, "mean_absolute_difference_as_percent_of_the_mean_size": 18.4, "mean_absolute_difference_in_changes_between_members_as_percent_of_their_mean_size": 1.4}, "ωB97M-V against r²SCAN+rVV10": {"on_each_member's_sign": {"agree": 3, "disagree": 0}, "on_each_pair's_order": {"agree": 3, "disagree": 0}, "mean_difference": -0.117, "mean_absolute_difference_as_percent_of_the_mean_size": 5.4, "mean_absolute_difference_in_changes_between_members_as_percent_of_their_mean_size": 37.5}, "RPBE against r²SCAN+rVV10": {"on_each_member's_sign": {"agree": 1, "disagree": 2}, "on_each_pair's_order": {"agree": 3, "disagree": 0}, "mean_difference": 2.56, "mean_absolute_difference_as_percent_of_the_mean_size": 100.9, "mean_absolute_difference_in_changes_between_members_as_percent_of_their_mean_size": 15.3}}}]}